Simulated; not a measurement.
{"formula": "BN", "space_group": "R3m", "property": "electronic permittivity and Born charges", "method": {"name": "HSE06 perturbation theory, with the ions held, on the structure from r²SCAN+rVV10", "program": "dft", "known_error": "In our tests of HSE06 on 19 crystals without moments, the electronic permittivity was typically 2% from the measured one, and at worst 35% too low."}, "notes": ["The indices and the reflectance, at normal incidence, hold well below the gap and above the vibrations, and the polarisability is by Clausius and Mossotti's relation. A single permittivity is a mean over directions, and the single index and the reflectance follow from the mean electronic permittivity. The principal indices are listed lowest first, and the birefringence is their spread.", "Tensors have x along a and y in the plane of a and b, and a Born tensor is that of the atom at its site's listed position, with a row for each direction of the field.", "The structure's stability wasn't tested in HSE06.", "The remaining notes are on the crystal's structure and ground state.", "The gap in r²SCAN+rVV10 is typically 20 to 30% too narrow, by our tests."], "values": {"electronic_permittivity": 3.79, "refractive_index": 1.95, "principal_refractive_indices": [1.616, 2.093, 2.093], "birefringence": 0.477, "reflectance_below_the_gap": 0.103, "electronic_polarisability_Å3_per_formula_unit": 2.03, "electronic_permittivity_tensor": [[4.38, 0, 0], [0, 4.38, 0], [0, 0, 2.61]], "born_charges_e": [{"site": "B", "mean": 2.07, "tensor": [[2.71, 0, 0], [0, 2.71, 0], [0, 0, 0.79]]}, {"site": "N", "mean": -2.07, "tensor": [[-2.71, 0, 0], [0, -2.71, 0], [0, 0, -0.79]]}]}, "measured": ["Measured on BN (zincblende, F-43m): electronic permittivity 4.46 (300 K).", "Measured on BN (zincblende, F-43m): electronic permittivity 4.5.", "Measured on BN (4-coordinated): refractive index 2.117 (at 589 nm).", "Measured on BN (zincblende, F-43m): refractive index 2.117 (nominally at 540-590 nm).", "Measured on BN (zincblende, F-43m): refractive index 2.1.", "Measured on BN (hexagonal layered (hBN), P63/mmc): size of the birefringence 0.9 (single crystal, at 250 nm, optically negative, imaging spectroscopic ellipsometry)."], "structure": {"cell": {"a": 2.5, "c": 9.759}, "sites": [["B", "3a", 0, 0, 0], ["N", "3a", 0, 0, 0.333]], "relaxed_in": "r²SCAN+rVV10", "starting_structure": "a calculated one from the Materials Project"}, "ground_state": {"method": "r²SCAN+rVV10", "program": "dft", "energy_above_hull_meV_per_atom": 0, "magnetic_order": "none"}, "run_times": {"this_property": ["HSE06 single point (2 atoms, 196 k-points): 4 s on 16 vCPUs (AMD EPYC).", "HSE06 DFPT permittivity and Born charges with their ground state (2 atoms, 196 k-points, further k-points of its own for the field's response): 10 s on 16 vCPUs (AMD EPYC).", "Together these used 3.7 vCPU-minutes."]}}